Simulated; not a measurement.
{"formula": "Y6Al2O", "space_group": "Fm-3m", "property": "magnetic ground state among collinear orders", "method": {"name": "r²SCAN", "program": "dft", "known_error": "On metals with no moment on V to Ni or in an f shell in our tests, it told rightly whether a magnet has a net moment or is an antiferromagnet in 4 of 7, gave moments to 7 of 18 that have no magnetic order, and made weak magnets' moments several times too large. Its competing phases and elements may have used any of our builds. Put on one zero, their energies agreed within 0.13 meV per atom in nine of ten, but about one magnetic run in fifty ended in another state."}, "notes": ["The moments are spins alone, and a site's is that within a sphere whose radius is about 0.4 of its atom's shortest bond."], "caution": "Some of these results are doubtful; see the notes after them.", "values": {"magnetic_order": "antiferromagnetic", "kind_of_order_is_decided_in_this_method": true, "net_moment_μB_per_formula_unit": 0.0, "site_moments_μB": {"Y": [0.07, -0.07]}, "list_of_orders": [{"order": "the ground state's order", "energy_meV_per_magnetic_atom": -4.9}, {"order": "no moments", "energy_meV_per_magnetic_atom": -2.4}, {"order": "parallel spins", "energy_meV_per_magnetic_atom": 0}]}, "structure": {"cell": {"a": 9.569}, "sites": [["Y", "24e", 0.2476, 0, 0], ["Al", "8c", 0.25, 0.25, 0.25], ["O", "4a", 0, 0, 0]], "relaxed_in": "r²SCAN", "starting_structure": "a calculated one from the Alexandria database"}, "ground_state": {"method": "r²SCAN", "program": "dft", "energy_above_hull_meV_per_atom": 77}, "notes_on_the_results": {"notes": ["By their coarse meshes of k-points, the list's energies can be several meV off.", "Spins are opposed in half of the Y–Y pairs at 3.35 Å and in none at 3.42 Å. The spins form (111) layers 2.8 Å apart, two up and two down. The pairs that O bridges at over 140° are Y–O–Y at 4.74 Å (180°), all opposed. DFT often gives a metal weak moments that the real one lacks, so this one's may not be real.", "This is the lowest state found from seven collinear starts. The list's distances and energies, per Y, are from rougher runs with fewer k-points, on the structure relaxed from parallel spins. With the two compared states relaxed and with the full k-points, this state lies 6.1 meV per Y below parallel spins. Most of the moment lies outside the spheres of the atoms that count as magnetic, so these energies aren't couplings between those atoms' spins.", "In its magnetic order, a distortion strains the crystal by up to 0.4%, which is averaged out in the structure that is given."]}}